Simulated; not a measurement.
{"formula": "Cs5OBrCl2", "space_group": "Immm", "property": "relaxed structure and formation energy", "method": {"name": "r²SCAN+rVV10", "program": "dft"}, "notes": ["A learned potential took the relaxation's first steps, and DFT finished it. No distortion of lower symmetry was looked for, except any that an order of spins or orbitals brings, so the crystal may be unstable against one.", "The hull is built from a list of measured and predicted phases of these elements, in the same method. Most of those were relaxed by a learned potential and then loosely by DFT, which in a few left the potential's cell as it was.", "A label such as Cs1 counts that element's sites, in the structure's order.", "The formation energy is relative to bcc Cs, O₂ molecules, solid Br₂ and Cl₂ molecules.", "Our list of phases has no other structure of this formula, so none was compared."], "caution": "Some of these results are doubtful; see the notes after them.", "structure": {"cell": {"a": 5.543, "b": 7.87, "c": 16.663}, "sites": [["Cs", "2a", 0, 0, 0], ["Cs", "8l", 0, 0.2548, 0.3761], ["O", "2b", 0, 0.5, 0.5], ["Br", "2d", 0.5, 0, 0.5], ["Cl", "4i", 0, 0, 0.203]], "relaxed_in": "r²SCAN+rVV10", "before_relaxation": {"source": "a calculated one from the Alexandria database", "space_group": "Immm", "cell": {"a": 5.706, "b": 8.224, "c": 16.9}, "sites": [["Cs", "2a", 0, 0, 0], ["Cs", "8l", 0, 0.26, 0.3752], ["O", "2b", 0, 0.5, 0.5], ["Br", "2d", 0.5, 0, 0.5], ["Cl", "4i", 0, 0, 0.2041]]}}, "values": {"formation_energy_eV_per_atom": -1.854, "energy_above_hull_meV_per_atom": 62, "cohesive_energy_eV_per_atom": 3.06, "band_gap_eV": 1.05, "gap_is_direct": true, "least_direct_gap_eV": 1.05, "density_g_per_cm3": 3.8, "volume_Å3_per_atom": 40.38, "magnetic_order": "none", "dimensions_of_bonding": 3, "is_polar": false, "nearest_neighbours_Å": {"Cs–O": 2.77, "Cs–Cl": 3.38, "Cs–Br": 3.93}, "neighbours": {"Cs1": "2 O at 2.77 Å (180° apart), 2 Cl at 3.38 Å and 2 Br at 3.93 Å [CsO₂Cl₂Br₂ octahedron, uneven bonds]", "Cs2": "1 O at 2.83 Å, 3 Cl (1 at 3.51 and 2 at 3.62 Å), 5 Cs at 3.86 to 4.13 Å and 2 Br at 4.00 Å [CsOCl₃Br₂ octahedron, uneven bonds, angles 84 to 100°]", "O": "6 Cs (2 at 2.77 and 4 at 2.83 Å)", "Br": "10 Cs (2 at 3.93 and 8 at 4.00 Å)", "Cl": "7 Cs (1 at 3.38, 2 at 3.51 and 4 at 3.62 Å)"}, "lowest_mixture_of_other_formulas": [{"formula": "Cs3OBr", "space_group": "P6_3/mmc", "share_of_atoms": 0.556, "formation_energy_eV_per_atom": -1.576, "structure_is_from": "the Materials Project"}, {"formula": "CsCl", "space_group": "Pm-3m", "share_of_atoms": 0.444, "formation_energy_eV_per_atom": -2.341, "structure_is_from": "the Materials Project"}], "energy_above_that_mixture_meV_per_atom": 62}, "notes_on_the_results": {"notes": ["No moments survive from a start with parallel spins.", "The band gap is direct, at Γ. The valence bands are as high at the zone-boundary point k = (0, 0.5, 0.5), to within 0.01 eV. Here k is in the reciprocal axes of the conventional cell.", "At its size, the gap in r²SCAN+rVV10 is typically 20 to 40% too narrow, by our tests, and can be under half the real one."], "on_the_method": {"known_error": "On compounds with a large volume per atom in our tests, it missed measured formation enthalpies by 0.06 eV per atom and volumes by 1.7% on average. Its competing phases and elements may have used any of our builds. Put on one zero, their energies agreed within 0.13 meV per atom in nine of ten, but about one magnetic run in fifty ended in another state."}}, "run_times": {"relaxation_and_ground_state": ["The learned potential PET-MAD, first guess at the structure, which DFT may not use (9 atoms): 10 s on 4 vCPUs (Intel Xeon).", "r²SCAN+rVV10 single point (9 atoms, 24 k-points, spin-polarised): 9 s on 4 vCPUs (AMD EPYC).", "r²SCAN+rVV10 relaxation, 2 runs (9 atoms): 8 s (48 k-points, 5 steps) and 10 s (120 k-points, 2 steps) on 16 vCPUs (Intel Xeon).", "r²SCAN+rVV10 single point with band energies (9 atoms, 24 k-points, bands at 46 k-points): 7 s on 16 vCPUs (Intel Xeon).", "r²SCAN+rVV10 single point with band energies (9 atoms, 24 k-points, bands at 16 k-points): 14 s on 4 vCPUs (Intel Xeon).", "Together these used 8.9 vCPU-minutes."]}}